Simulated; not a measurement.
{"title": "Addition across a double bond, on α-cristobalite SiO₂(101) with 4.9 single silanols per nm²: first W(NtBu)₂(NMe₂)₂ binds at O–H and loses NMe₂ as HNMe₂; and in this step NH₃ adds across the grafted group's double bond to NtBu", "sort": "addition across a double bond", "process": "Steps of this sort occur in a co-reactant's half-cycle of atomic layer deposition. These molecules and this surface are one of many combinations that were calculated for comparison, and need not be a working process.", "equation": "O–W(NtBu)₂(NMe₂)* + NH₃ → O–W(NtBu)(NH₂)(NHtBu)(NMe₂)*", "notation": "A star marks what is bound to the surface. The atoms before a grafted atom count the surface's hydrogens that its ligands have taken, and it may be bonded to more. NtBu is tert-butylimido and NMe₂ is dimethylamido.", "surface": "α-cristobalite SiO₂(101) with 4.9 single silanols per nm², carrying the product of O–H* + W(NtBu)₂(NMe₂)₂ → O–W(NtBu)₂(NMe₂)* + HNMe₂. Its W atom is bonded to one O of the face's own", "molecules": ["W(NtBu)₂(NMe₂)₂, bis(tert-butylimido)bis(dimethylamido)tungsten (BTBMW)", "NH₃, ammonia"], "series": [{"series": "on α-cristobalite SiO₂(101) with 4.9 single silanols per nm²: first W(NtBu)₂(NMe₂)₂ binds at O–H and loses NMe₂ as HNMe₂; and in this step HY adds across the grafted group's double bond to NtBu", "what_changes": "the molecule HY", "here": "NH₃"}], "method": {"slab": "The slab was cut from the bulk crystal, with two sheets of tetrahedra. Its lowest layers are held at the bulk's places, and their cut bonds are capped with H. Its top was annealed with the learned potential PET-MAD-S 1.6, and r²SCAN+rVV10 then chose among several forms. The cell has r²SCAN+rVV10's own lattice constants. For this record DFT relaxed all but the 40 held atoms of the slab's 149 (WSi₃₂C₁₀H₃₉N₃O₆₄), in a periodic cell of 12.86 by 12.86 Å at 99° (1.63 nm²) that is 27.5 Å high. Any DFT that went into making the slab beforehand, as for its lattice constants, was done in our DFT code, another plane-wave PAW code.", "dft": "Plane-wave PAW DFT in VASP 6.6.1, with a cutoff of 500 eV, the Γ point alone, Gaussian smearing of 0.01 eV and a dipole correction. Each gas is one molecule in a box, at the same cutoff. The PAW datasets are VASP's C_GW_new, H_GW, N_GW_new, O_GW_new, Si and W_sv_GW, whose projectors are applied in real space on slabs. Structures were converged on r²SCAN+rVV10's own forces, to 0.03 eV/Å unless a doubt says otherwise, by our optimiser, in which a learned potential only chooses the next point. Each energy is then a single point from a fresh start, with its total moment held at a whole number. Where a closed shell on a slab had orbitals that polarise easily, or a narrow gap, a start with opposed moments was tried too, and a triplet if that won, if the gap was narrow or, in r²SCAN+rVV10, if one atom had filled and empty levels close together. A molecule with a small gap was tried at other total moments. Other methods began from r²SCAN+rVV10's moments, and on a slab kept an open shell's total. The lowest state is given, and that search can miss a lower one. The values in HSE06-D3(BJ), rev-vdW-DF2 and RPBE are such single points on r²SCAN+rVV10's structures, and not those methods' own minima or saddles. RPBE has no dispersion term, so can put a state that dispersion binds, as it does a large adsorbed molecule, far too high. Short launches in RPBE start each run, seed its spins, and print the charges of r²SCAN+rVV10's orbitals, which they then hold still. Their energies and forces, of which VASP can warn, aren't used.", "search": "Paths were searched with the potential PET-MAD (PET-MAD-S 1.6, learned from r²SCAN without spin), with D3(BJ) added. From 6 choices of reacting atoms it relaxed 259 poses with the bonds half made, tried to climb from 36 of them to saddles, and drove the bonds from 20 other starts, and found 18 paths, repeats included. The choices were of these sorts: at the grafted W, with the molecule's hydrogen going straight to the NtBu; at the grafted W, with the molecule's proton passed on by an OH bonded to one Si. A second learned potential made 148 further searches for saddles and relaxed 200 poses of the adsorbed gas. 6 of the lowest paths were then tried in DFT. The record gives one that runs downhill from the gas if there is one, and otherwise the lowest, preferring those without side reactions. Each saddle has a negative curvature in DFT, and was followed down on both sides. A lower path, or another reaction altogether, may exist. Any barrier between the gas and the path's start wasn't searched for in DFT.", "zero_point_terms": "They are harmonic, from the vibrations of 13 atoms at and around the reacting bonds, with all the others held. Each is for r²SCAN+rVV10's own states, and needn't suit a method whose value is between others. DFT's are from central differences of 0.03 Å, which soften the turning of an X–H, so that a free H₂'s or HF's reads up to about 200i cm⁻¹. "}, "known_errors": ["This sort of step hasn't been checked against measurements. Where 17 of our saddles' energies from the gas were set against experiments, mostly for small molecules on silicon and metals, r²SCAN+rVV10 was off by 0.38 eV on average (70% of their mean size), and too low in 16. On the same structures the error was 0.30 eV (55%) in rev-vdW-DF2, 0.28 eV (51%) in RPBE. These checks, and any counts of repeated searches, are from calculations in our DFT code, another code. On our DFT code's structures for 81 cases, VASP's barriers and energies differed from that code's by a mean 0.016 eV in r²SCAN+rVV10 (1.4% of their mean size), by 0.009 eV or less in HSE06-D3(BJ) and RPBE (under 1%), and by 0.031 eV in rev-vdW-DF2 (3%). In the 38 quickest of 64 cases that were repeated whole, r²SCAN+rVV10's values differed by a median 0.013 eV (1%). But three of those searches ended with another path or site, and had values up to fourfold, or 1.5 eV, apart.", "In 97 random steps of this kind, searched with one potential, a second search with twice the tries found a path more than 0.1 eV lower, or one with no barrier, in 16, where barriers averaged 0.9 eV. Three slower ones hadn't ended, and neither search can find a mechanism that wasn't among its routes.", "In our DFT code, a finer k-mesh moved barriers and reaction energies by under 0.01 eV on average (under 1%), and by 0.17 eV at most.", "Energies are electronic ones, extrapolated to no smearing, with no zero-point, thermal or entropy terms and no spin–orbit coupling. They hold for this slab and coverage, and the slab's size wasn't varied for this case."], "doubts": ["Some of these results are doubtful; see the notes after them."], "reacting_bonds": {"site_and_mechanism": "at the grafted W, with the molecule's proton passed on by an OH bonded to one Si", "bonds_to_form": ["W112–N150", "H151–O106", "H109–N131"], "bonds_to_break": ["N150–H151", "O106–H109"]}, "outcome": "Two saddles were found on the path.", "values": [{"quantity": "barrier", "definition": "The energy of saddle 1 less that of the path's start. It's the path's largest rise from a minimum to a later saddle.", "eV": {"r²SCAN+rVV10": 0.31, "HSE06-D3(BJ)": 0.33, "rev-vdW-DF2": 0.25, "RPBE": 0.19}, "agreement": "The slab's 3 methods with dispersion span 0.08 eV, or 26% of r²SCAN+rVV10's value.", "zero_point_term_to_add_eV": {"r²SCAN+rVV10": -0.12}}, {"quantity": "saddle's energy from the gas", "definition": "The energy of saddle 1 less that of the reactants apart. It's negative where the saddle lies below the gas's level.", "eV": {"r²SCAN+rVV10": -0.38, "HSE06-D3(BJ)": -0.18, "rev-vdW-DF2": -0.3, "RPBE": 0.47}, "agreement": "The slab's 3 methods with dispersion agree on the sign, and span 0.20 eV, or 53% of r²SCAN+rVV10's value. RPBE, without dispersion, has the opposite sign to r²SCAN+rVV10.", "zero_point_term_to_add_eV": {"r²SCAN+rVV10": 0.02}}, {"quantity": "reverse barrier", "definition": "The energy of saddle 1 less that of intermediate 1. It's the largest such rise on the way back from the path's end.", "eV": {"r²SCAN+rVV10": 0.23, "HSE06-D3(BJ)": 0.25, "rev-vdW-DF2": 0.28, "RPBE": 0.31}, "agreement": "The slab's 3 methods with dispersion span 0.05 eV, or 22% of r²SCAN+rVV10's value.", "zero_point_term_to_add_eV": {"r²SCAN+rVV10": -0.14}}, {"quantity": "largest rise", "definition": "Each method's own largest rise from one state to a later one, between the reactants and the products, among the states that it calculated. In r²SCAN+rVV10 it's from the path's start to saddle 1.", "eV": {"r²SCAN+rVV10": 0.31, "HSE06-D3(BJ)": 0.33, "rev-vdW-DF2": 0.25, "RPBE": 0.47}, "agreement": "The slab's 3 methods with dispersion span 0.08 eV, or 26% of r²SCAN+rVV10's value.", "zero_point_term_to_add_eV": {"r²SCAN+rVV10": -0.12}}, {"quantity": "adsorption energy", "definition": "The energy of the path's start less that of the reactants apart. It's negative where the gas binds, before it reacts. Only places near the reacting sites were searched.", "eV": {"r²SCAN+rVV10": -0.69, "HSE06-D3(BJ)": -0.51, "rev-vdW-DF2": -0.55, "RPBE": 0.28}, "agreement": "The slab's 3 methods with dispersion agree on the sign, and span 0.18 eV, or 26% of r²SCAN+rVV10's value. RPBE, without dispersion, has the opposite sign to r²SCAN+rVV10.", "zero_point_term_to_add_eV": {"r²SCAN+rVV10": 0.14}}, {"quantity": "reaction energy", "definition": "The energy of the path's end less that of the reactants apart. It's negative where the step releases energy. The product is the minimum in which this path ends, and may not be the lowest.", "eV": {"r²SCAN+rVV10": -0.41, "HSE06-D3(BJ)": -0.26, "rev-vdW-DF2": -0.34, "RPBE": 0.34}, "agreement": "The slab's 3 methods with dispersion agree on the sign, and span 0.15 eV, or 37% of r²SCAN+rVV10's value. RPBE, without dispersion, has the opposite sign to r²SCAN+rVV10.", "zero_point_term_to_add_eV": {"r²SCAN+rVV10": 0.09}}, {"quantity": "reaction energy to the lowest product found", "definition": "The same equation's energy, to the lowest product of a separate search over sites and conformers, which a learned potential proposed and DFT relaxed. No path to that product was calculated. This case's series take this value. Its route or site, before it relaxed: at the grafted W, with the molecule's proton passed on by an OH bonded to one Si. In it H102 is bonded to N131; O105 is bonded to H151 and Si81; W112 is bonded to N117, N142, N150, N131 and O98; N131 is bonded to H102, C128 and W112; N150 is bonded to H152, H153 and W112; H151 is bonded to O105.", "eV": {"r²SCAN+rVV10": -0.68, "HSE06-D3(BJ)": -0.47, "rev-vdW-DF2": -0.55, "RPBE": 0.36}, "agreement": "The slab's 3 methods with dispersion agree on the sign, and span 0.21 eV, or 31% of r²SCAN+rVV10's value. RPBE, without dispersion, has the opposite sign to r²SCAN+rVV10."}], "rate_constants": {"about": "log₁₀ of rates in s⁻¹ over one saddle at one site, by harmonic transition-state theory. Each takes its method's energies, and r²SCAN+rVV10's quantum vibrations of the atoms that the zero-point terms cover, with those under 50 cm⁻¹ raised to that. The spread is that of the methods with dispersion. It isn't the whole error, since tunnelling, other paths, anharmonic motion and the other atoms' entropy are left out. None is given where a barrier is too low for the theory, or from a molecule that the method binds by under 3kT. They haven't been checked against measurements, and aren't rates of growth or etching.", "tables": [{"of": "From the gas over saddle 1. It's for a free site and an ideal gas at 1 Torr, and holds while adsorbed molecules mostly desorb again. None is given where they would mostly fill the site.", "rates": [{"celsius": 100, "log10_per_second": {"r²SCAN+rVV10": null, "HSE06-D3(BJ)": 4.2, "rev-vdW-DF2": null, "RPBE": -4.5}}, {"celsius": 200, "log10_per_second": {"r²SCAN+rVV10": null, "HSE06-D3(BJ)": 3.7, "rev-vdW-DF2": 5.0, "RPBE": -3.2}}, {"celsius": 300, "log10_per_second": {"r²SCAN+rVV10": null, "HSE06-D3(BJ)": 3.4, "rev-vdW-DF2": 4.4, "RPBE": -2.3}}, {"celsius": 400, "log10_per_second": {"r²SCAN+rVV10": 4.7, "HSE06-D3(BJ)": 3.2, "rev-vdW-DF2": 4.1, "RPBE": -1.6}, "spread_in_decades": 1.5}]}, {"of": "From the path's start over saddle 1. The molecule can desorb instead, so this doesn't rank gases by how readily they react.", "rates": [{"celsius": 100, "log10_per_second": {"r²SCAN+rVV10": 10.1, "HSE06-D3(BJ)": 9.9, "rev-vdW-DF2": 10.9, "RPBE": null}, "spread_in_decades": 1.0}, {"celsius": 200, "log10_per_second": {"r²SCAN+rVV10": 10.7, "HSE06-D3(BJ)": 10.5, "rev-vdW-DF2": 11.3, "RPBE": null}, "spread_in_decades": 0.8}, {"celsius": 300, "log10_per_second": {"r²SCAN+rVV10": 11.1, "HSE06-D3(BJ)": 10.9, "rev-vdW-DF2": 11.6, "RPBE": null}, "spread_in_decades": 0.7}, {"celsius": 400, "log10_per_second": {"r²SCAN+rVV10": 11.4, "HSE06-D3(BJ)": 11.2, "rev-vdW-DF2": 11.8, "RPBE": null}, "spread_in_decades": 0.6}]}, {"of": "Backwards from intermediate 1 over saddle 1.", "rates": [{"celsius": 100, "log10_per_second": {"r²SCAN+rVV10": 11.7, "HSE06-D3(BJ)": 11.3, "rev-vdW-DF2": 11.0, "RPBE": 10.5}, "spread_in_decades": 0.7}, {"celsius": 200, "log10_per_second": {"r²SCAN+rVV10": 12.0, "HSE06-D3(BJ)": 11.7, "rev-vdW-DF2": 11.5, "RPBE": 11.1}, "spread_in_decades": 0.5}, {"celsius": 300, "log10_per_second": {"r²SCAN+rVV10": null, "HSE06-D3(BJ)": 12.0, "rev-vdW-DF2": 11.8, "RPBE": 11.4}}, {"celsius": 400, "log10_per_second": {"r²SCAN+rVV10": null, "HSE06-D3(BJ)": 12.2, "rev-vdW-DF2": 12.0, "RPBE": 11.7}}]}]}, "notes": ["HSE06-D3(BJ)'s exact exchange is on VASP's coarser grid (PRECFOCK = Fast). "], "states": {"about": "All of these are r²SCAN+rVV10's, unless a key names another method. An atom's number is its place in the cell, and a bonded neighbour is any atom within about 1.3 times the sum of the covalent radii, which at a saddle can be a mere contact. Energies count from the surface before the step, with any arriving gas far away. An imaginary wavenumber is from DFT's curvature along a direction that the optimiser's model gave, so its size is roughly a lower limit. Stiff vibrations are the harmonic ones above 1300 cm⁻¹, of the atoms around the reacting bonds alone. A slab's gap and edges are those of the whole thin slab at its k-points, surface states and underside included, so they aren't the material's own. Where a molecule has no bound empty level, its LUMO is a state of its box. The dipole is the whole cell's, and is positive where its positive end is on top. Bader's charges are from VASP's smooth valence density, in basins that critic2 found, and in tests lay up to 0.23 e from those of our DFT code (about 6% of Si's, and 10% of H's). ", "in_order": [{"state": "the surface before the step", "is": "a minimum", "lengths_Å": {"H109–N131": 1.79, "O106–H109": 1.0}, "stiff_vibrations_per_cm": [3033], "bonded_neighbours_Å": {"O106": "H109 1.00, Si82 1.62", "H109": "O106 1.00", "W112": "N117 1.75, N131 1.79, N142 1.94, O98 1.91", "N131": "C128 1.45, W112 1.79"}, "bader_charges_e": {"O106": -1.5, "H109": 0.66, "W112": 2.5, "N131": -1.22}, "gap_eV": {"r²SCAN+rVV10": 4.19, "HSE06-D3(BJ)": 5.08}, "band_edges_from_the_vacuum_eV": {"r²SCAN+rVV10": {"highest_filled": -5.58, "lowest_empty": -1.39}, "HSE06-D3(BJ)": {"highest_filled": -6.15, "lowest_empty": -1.07}}, "dipole_e_Å": 0.42}, {"state": "the arriving gas", "is": "a molecule of NH₃", "lengths_Å": {"N150–H151": 1.01}, "stiff_vibrations_per_cm": [1663, 1665, 3449, 3570, 3574], "bonded_neighbours_Å": {"N150": "H152 1.01, H151 1.01, H153 1.01", "H151": "N150 1.01"}, "bader_charges_e": {"N150": -1.23, "H151": 0.41}, "homo_lumo_gap_eV": {"r²SCAN+rVV10": 6.21, "HSE06-D3(BJ)": 6.75}}, {"state": "the path's start", "is": "a minimum", "energy_eV": -0.69, "lengths_Å": {"W112–N150": 2.33, "H151–O106": 1.98, "H109–N131": 1.89, "N150–H151": 1.02, "O106–H109": 0.98}, "stiff_vibrations_per_cm": [1645, 1662, 3295, 3368, 3445, 3547], "bonded_neighbours_Å": {"O106": "H109 0.98, Si82 1.61", "H109": "O106 0.98", "W112": "N117 1.75, N131 1.81, N142 1.98, N150 2.33, O98 1.98", "N131": "C128 1.47, W112 1.81", "N150": "H152 1.01, H153 1.02, H151 1.02, W112 2.33", "H151": "N150 1.02"}, "bader_charges_e": {"O106": -1.57, "H109": 0.74, "W112": 2.56, "N131": -1.22, "N150": -1.31, "H151": 0.48, "sum over the atoms from the gas": 0.11}, "gap_eV": {"r²SCAN+rVV10": 2.93, "HSE06-D3(BJ)": 3.86}, "dipole_e_Å": 0.56}, {"state": "saddle 1", "is": "a saddle", "energy_eV": -0.38, "lengths_Å": {"W112–N150": 2.3, "H151–O106": 1.93, "H109–N131": 1.24, "N150–H151": 1.03, "O106–H109": 1.26}, "angles_deg": {"H151–N150–W112": 107, "N150–H151–O106": 141, "H109–O106–H151": 80, "O106–H109–N131": 170}, "imaginary_wavenumber_per_cm": 655, "stiff_vibrations_per_cm": [1451, 1643, 1661, 3298, 3405, 3544], "bonded_neighbours_Å": {"O106": "H109 1.26, Si82 1.57", "H109": "N131 1.24, O106 1.26", "W112": "N117 1.74, N131 1.87, N142 1.97, N150 2.30, O98 1.94", "N131": "H109 1.24, C128 1.47, W112 1.87", "N150": "H152 1.01, H153 1.02, H151 1.03, W112 2.30", "H151": "N150 1.03"}, "bader_charges_e": {"O106": -1.52, "H109": 0.58, "W112": 2.6, "N131": -1.28, "N150": -1.36, "H151": 0.52, "sum over the atoms from the gas": 0.11}, "gap_eV": {"r²SCAN+rVV10": 2.91, "HSE06-D3(BJ)": 3.78}, "dipole_e_Å": 0.72}, {"state": "intermediate 1", "is": "a minimum", "energy_eV": -0.6, "lengths_Å": {"W112–N150": 2.25, "H151–O106": 1.81, "H109–N131": 1.04, "N150–H151": 1.04, "O106–H109": 1.88}, "stiff_vibrations_per_cm": [1395, 1624, 1658, 3101, 3180, 3413, 3543], "bonded_neighbours_Å": {"O106": "Si82 1.58", "H109": "N131 1.04", "W112": "N117 1.73, N131 1.93, N142 1.96, N150 2.25, O98 1.92", "N131": "H109 1.04, C128 1.46, W112 1.93", "N150": "H152 1.01, H153 1.02, H151 1.04, W112 2.25", "H151": "N150 1.04"}, "bader_charges_e": {"O106": -1.55, "H109": 0.51, "W112": 2.62, "N131": -1.3, "N150": -1.36, "H151": 0.52, "sum over the atoms from the gas": 0.12}, "gap_eV": {"r²SCAN+rVV10": 3.05, "HSE06-D3(BJ)": 3.93}, "dipole_e_Å": 0.93}, {"state": "saddle 2", "is": "a saddle", "energy_eV": -0.4, "lengths_Å": {"W112–N150": 2.13, "H151–O106": 1.15, "H109–N131": 1.02, "N150–H151": 1.37, "O106–H109": 2.92}, "angles_deg": {"H151–N150–W112": 108, "N150–H151–O106": 176, "H109–O106–H151": 52, "O106–H109–N131": 125}, "imaginary_wavenumber_per_cm": 300, "stiff_vibrations_per_cm": [1354, 1374, 1490, 1568, 3455, 3478, 3541], "bonded_neighbours_Å": {"O106": "H151 1.15, Si82 1.60", "H109": "N131 1.02", "W112": "N117 1.72, N142 1.96, N131 1.98, N150 2.13, O98 1.94", "N131": "H109 1.02, C128 1.47, W112 1.98", "N150": "H152 1.02, H153 1.02, W112 2.13", "H151": "O106 1.15"}, "bader_charges_e": {"O106": -1.51, "H109": 0.45, "W112": 2.62, "N131": -1.29, "N150": -1.38, "H151": 0.6, "sum over the atoms from the gas": 0.12}, "gap_eV": {"r²SCAN+rVV10": 3.07, "HSE06-D3(BJ)": 3.96}, "dipole_e_Å": 0.7}, {"state": "the path's end", "is": "a minimum", "energy_eV": -0.41, "lengths_Å": {"W112–N150": 2.1, "H151–O106": 1.05, "H109–N131": 1.01, "N150–H151": 1.56, "O106–H109": 3.24}, "stiff_vibrations_per_cm": [1320, 1374, 1558, 2158, 3459, 3493, 3547], "bonded_neighbours_Å": {"O106": "H151 1.05, Si82 1.61", "H109": "N131 1.01", "W112": "N117 1.73, N142 1.96, N131 1.98, N150 2.10, O98 1.96", "N131": "H109 1.01, C128 1.47, W112 1.98", "N150": "H152 1.01, H153 1.02, W112 2.10", "H151": "O106 1.05"}, "bader_charges_e": {"O106": -1.52, "H109": 0.44, "W112": 2.63, "N131": -1.28, "N150": -1.38, "H151": 0.65, "sum over the atoms from the gas": 0.15}, "gap_eV": {"r²SCAN+rVV10": 3.04, "HSE06-D3(BJ)": 3.97}, "dipole_e_Å": 0.58}]}, "structures": {"about": "Positions in Å of the reacting groups and the atoms that hold them, with the vacuum along +z. The slab is periodic in its plane, so two bonded atoms may be printed a cell apart. The minima and saddles are r²SCAN+rVV10's.", "the path's start": "Si82 3.41 2.81 12.81; O98 3.26 -1.47 13.89; O106 3.35 2.27 14.33; H109 2.62 1.71 14.69; W112 2.52 -0.98 15.66; N117 3.05 -1.70 17.16; C128 1.48 1.55 17.08; N131 1.74 0.63 15.96; N142 0.90 -2.05 15.28; N150 4.61 0.04 15.59; H151 4.58 0.88 15.02; H152 4.92 0.30 16.51; H153 5.32 -0.58 15.18", "saddle 1": "Si82 3.36 2.76 12.87; O98 3.33 -1.49 13.91; O106 3.18 2.13 14.30; H109 2.55 1.46 15.16; W112 2.72 -0.95 15.66; N117 3.36 -1.85 17.01; C128 1.87 1.61 17.26; N131 2.11 0.77 16.08; N142 0.95 -1.78 15.50; N150 4.75 0.12 15.48; H151 4.59 0.95 14.90; H152 5.08 0.45 16.39; H153 5.48 -0.45 15.07", "saddle 2": "Si82 3.33 2.76 12.83; O98 3.20 -1.46 13.88; O106 2.92 2.10 14.23; H109 2.69 1.02 16.93; W112 2.90 -1.27 15.79; N117 3.75 -2.58 16.53; C128 2.05 0.00 18.58; N131 2.42 0.07 17.16; N142 1.08 -1.99 15.78; N150 4.27 0.30 15.36; H151 3.58 1.30 14.74; H152 4.76 0.67 16.17; H153 4.98 0.00 14.70", "the path's end": "Si82 3.33 2.76 12.82; O98 3.24 -1.48 13.89; O106 2.91 2.12 14.23; H109 2.88 0.82 17.19; W112 2.99 -1.37 15.83; N117 3.81 -2.74 16.48; C128 2.30 -0.36 18.76; N131 2.60 -0.14 17.34; N142 1.15 -2.02 15.80; N150 4.28 0.24 15.42; H151 3.49 1.39 14.71; H152 4.80 0.60 16.21; H153 4.95 -0.01 14.70"}, "notes_on_the_results": {"doubts": ["One of the potential's lowest adsorbed complexes reacted as DFT relaxed it, by this step or another, so there may be a way with no barrier, or a deeper well before the saddle."]}, "run_times": ["search for the lowest product with the learned potential PET-MAD and D3(BJ), 2 runs (153 to 159 atoms): 770 to 1,139 s each on 16 vCPUs (AMD EPYC, Intel Xeon).", "first guesses at the step's saddles with the learned potential PET-MAD and D3(BJ), 2 runs (153 to 159 atoms): 709 to 1,074 s each on 16 vCPUs (AMD EPYC).", "relaxations with a learned potential, and not DFT, 3 runs (149 to 153 atoms): 36 to 73 s each on one shared H100.", "checks of the proposed structures with the learned potential PET-MAD and D3(BJ), 3 runs (153 to 159 atoms): 37 to 487 s each on 8 vCPUs (AMD EPYC).", "r²SCAN+rVV10 relaxation in VASP, with the learned potential PET-MAD choosing the steps (112 atoms): 765 s on 16 vCPUs (AMD EPYC).", "r²SCAN+rVV10 single point in VASP, after a rough start in RPBE, 19 runs (112 to 153 atoms): 283 to 1,825 s each on 32 vCPUs (AMD EPYC, Intel Xeon).", "r²SCAN+rVV10 relaxation of a molecule in VASP, with the learned potential PET-MAD choosing the steps, 4 runs (4 to 47 atoms): 134 to 4,562 s each on 8 vCPUs (AMD EPYC).", "r²SCAN+rVV10 single point of a molecule in VASP, after a rough start in RPBE, 2 runs (4 to 47 atoms): 120 to 547 s each on 8 vCPUs (AMD EPYC).", "r²SCAN+rVV10 relaxation in VASP, with the learned potential PET-MAD choosing the steps, 13 runs (149 to 153 atoms): 359 to 2,231 s each on 32 vCPUs (AMD EPYC, Intel Xeon).", "search for the step's paths with the learned potential PET-MAD and D3(BJ) (153 atoms): 17,876 s on 16 vCPUs (AMD EPYC).", "searches for saddles and their ends with a learned potential, and not DFT, 3 runs (153 atoms): 19 to 518 s each on one shared H100.", "turning groups about their bonds, with no energies: 5 s on 4 vCPUs (AMD EPYC).", "r²SCAN+rVV10 search for saddles and their ends in VASP, with the learned potential PET-MAD choosing the steps (153 atoms): 19,094 s on 32 vCPUs (AMD EPYC).", "rev-vdW-DF2 single point in VASP, after a rough start in RPBE, 7 runs (149 to 153 atoms): 617 to 1,100 s each on 16 vCPUs (AMD EPYC, Intel Xeon).", "RPBE single point in VASP, after a rough start in RPBE, 7 runs (149 to 153 atoms): 541 to 725 s each on 16 vCPUs (AMD EPYC, Intel Xeon).", "HSE06-D3(BJ) single point in VASP, after a rough start in RPBE, 7 runs (149 to 153 atoms): 2,185 to 3,698 s each on 32 vCPUs (AMD EPYC, Intel Xeon).", "rev-vdW-DF2 single point of a molecule in VASP, after a rough start in RPBE (4 atoms): 33 s on 8 vCPUs (Intel Xeon).", "RPBE single point of a molecule in VASP, after a rough start in RPBE (4 atoms): 15 s on 8 vCPUs (Intel Xeon).", "HSE06-D3(BJ) single point of a molecule in VASP, after a rough start in RPBE (4 atoms): 26 s on 8 vCPUs (Intel Xeon).", "r²SCAN+rVV10 force constants by finite differences in VASP, 6 runs (149 to 153 atoms): 6,437 to 9,242 s each on 32 vCPUs (AMD EPYC, Intel Xeon).", "r²SCAN+rVV10 force constants by finite differences in VASP (4 atoms): 578 s on 8 vCPUs (Intel Xeon)."]}